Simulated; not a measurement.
{"formula": "Mg2Zn", "space_group": "P6_222", "property": "plasma frequency and Fermi velocity", "method": {"name": "r²SCAN", "program": "The DFT code and BoltzTraP2 26.3.1", "known_error": "In our tests on 28 metals, its plasma frequencies missed the measured ones by 13% in the median and were mostly too high, most of all in the magnets Fe and FeSn, at 1.7 and 2.6 times the measured."}, "notes": ["BoltzTraP2 interpolated the bands from 2170 irreducible k-points. The sums over the Fermi surface are at 300 K, without spin–orbit coupling. The plasma frequency is Drude's, unscreened. All electrons are taken to have one mean free path λ, which isn't calculated. Correlations that make electrons heavier are left out."], "structure": {"cell": {"a": 5.381, "c": 13.979}, "sites": [["Mg", "6f", 0.5, 0, 0.11], ["Mg", "6i", 0.167, 0.334, 0], ["Zn", "3b", 0, 0, 0.5], ["Zn", "3d", 0.5, 0, 0.5]], "relaxed_in": "r²SCAN", "starting_structure": "a calculated one from the Open Quantum Materials Database"}, "values": {"plasma_frequency_eV": 5.3, "rms_fermi_velocity_1e5_m_per_s": 7.31, "resistivity_times_mean_free_path_1e-16_ohm_m2": 13.9, "lowest_plasma_frequency_eV": 4.78, "highest_plasma_frequency_eV": 5.54, "resistivity_times_mean_free_path_along_best_axis_1e-16_ohm_m2": 13.0, "resistivity_times_mean_free_path_along_worst_axis_1e-16_ohm_m2": 16.3}, "ground_state": {"method": "r²SCAN", "program": "dft", "energy_above_hull_meV_per_atom": 7, "magnetic_order": "none"}, "notes_on_the_results": {"notes": ["The plasma frequency is 5.54 eV in the ab plane and 4.78 along c, with a root mean square of 5.30. On their own k-mesh, these sums have 0.39 states per eV and atom at the Fermi level.", "The resistivity times λ is 13.0 × 10⁻¹⁶ Ω m² in the ab plane and 16.3 along c, with a harmonic mean of 13.9."]}, "run_times": {"this_property": ["r²SCAN single point with band energies, 12 runs (18 atoms, 192 k-points): from 10 s (bands at 36 k-points) to 90 s (bands at 1,085 k-points) on 16 vCPUs, summing to 9.2 min.", "BoltzTraP2, band interpolation and Boltzmann transport, 6 runs (18 atoms): from 6 s (7 bands, 36 irreducible k-points) to 39 s (8 bands, 2,170 irreducible k-points) on 4 vCPUs (Intel Xeon), summing to 83 s.", "Together these used 2.5 vCPU-hours."]}}